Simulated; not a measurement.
{"title": "H₂O breaking the Si–Si back bond of (*Si)(*SiH)Si(OH)₂, on Si(110), with one H on each top Si atom (after 1 H₂O)", "sort": "cleavage of a back bond", "process": "chemical etching, by neutral molecules or atoms in a vacuum, with no ions, light or solvent", "equation": "(*Si)(*SiH)Si(OH)₂ + H₂O(g) → (*SiH)Si(OH)₃ + *SiH", "notation": "A star marks an atom that is bound to the rest of the solid, a dot a dangling bond, and (g) one molecule or atom in the gas.", "surface": "Si(110), with one H on each top Si atom. On the reacting Si atom, OH took the place of H. The surface had already been through (*Si)(*SiH)₂Si(OH) + H₂O(g) → (*Si)(*SiH)Si(OH)₂ + *SiH₂. Each earlier step gave the lowest such product that a search found, whatever its barrier.", "molecules": ["H₂O, water"], "series": [{"series": "A molecule breaks one of a surface atom's bonds (the proton's relay: none; the surface: Si(110), with one H on each top Si atom; the site: 1; the bond: to *Si (a back bond); the atom's end groups: (OH)₂; the atom's bonds to the solid: 2; the earlier steps: 1 × H₂O)", "what_changes": "the etchant", "here": "H₂O"}, {"series": "A molecule breaks one of a surface atom's bonds (the etchant: H₂O; the surface: Si(110), with one H on each top Si atom; the site: 1; the bond: to *Si (a back bond); the atom's end groups: (OH)₂; the atom's bonds to the solid: 2; the earlier steps: 1 × H₂O)", "what_changes": "the proton's relay", "here": "none"}, {"series": "A molecule breaks one of a surface atom's bonds (the etchant: H₂O; the proton's relay: none; the surface: Si(110), with one H on each top Si atom; the site: 1; the atom's end groups: (OH)₂; the atom's bonds to the solid: 2; the earlier steps: 1 × H₂O; the kind of bond: one to the solid)", "what_changes": "the bond", "here": "to *Si (a back bond)"}, {"series": "A molecule breaks one of a surface atom's bonds (the etchant: H₂O; the proton's relay: none; the atom's end groups: (OH)₂; the atom's bonds to the solid: 2; the earlier steps: 1 × H₂O; the kind of bond: one to the solid)", "what_changes": "the surface and its site, and where an atom has unlike bonds the one that breaks", "here": "Si(110), with one H on each top Si atom; site 1; (*Si)(*SiH)Si(OH)₂; bond to *Si (a back bond)"}, {"series": "A molecule breaks one of a surface atom's bonds (the etchant: H₂O; the proton's relay: none; the surface: Si(110), with one H on each top Si atom; the site: 1; the atom's end groups at first: (OH); the kind of bond: one to the solid; the earlier steps' gas: H₂O)", "what_changes": "the number of earlier steps on that atom, and where an atom has unlike bonds the one that breaks", "here": "1, (*Si)(*SiH)Si(OH)₂, bond to *Si (a back bond)"}], "method": {"slab": "The slab was cut from the bulk crystal, with 5 atomic layers and an H-capped back. The lowest layer and its H are held. For this record DFT relaxed all but the 24 held atoms of the slab's 88 (Si₆₀H₂₆O₂), in a periodic cell of 11.53 by 10.87 Å at 90° (1.25 nm²) that is 27.5 Å high. The cell's sides and the held atoms' places were set beforehand, with our DFT code, another plane-wave PAW code.", "dft": "Plane-wave PAW DFT in VASP 6.6.1, with a cutoff of 500 eV, a 2×2 mesh of k-points shifted from Γ by 0.5 and 0.5 of a step, Gaussian smearing of 0.01 eV and a dipole correction. Each gas is one molecule in a box, at the same cutoff. The PAW datasets are VASP's H_GW, O_GW_new and Si, whose projectors are applied in real space on slabs. Structures were converged on r²SCAN+rVV10's own forces, to 0.03 eV/Å unless a doubt says otherwise, by our optimiser, in which a learned potential only chooses the next point. Each energy is then a single point from a fresh start, with its total moment held at a whole number. Where a closed shell on a slab had orbitals that polarise easily, or a narrow gap, a start with opposed moments was tried too, and a triplet if that won, if the gap was narrow or, in r²SCAN+rVV10, if one atom had filled and empty levels close together. A molecule with a small gap was tried at other total moments. Other methods began from r²SCAN+rVV10's moments, and on a slab kept an open shell's total. The lowest state is given, and that search can miss a lower one. The values in HSE06-D3(BJ), rev-vdW-DF2 and RPBE are such single points on r²SCAN+rVV10's structures, and not those methods' own minima or saddles. RPBE has no dispersion term, so can put a state that dispersion binds, as it does a large adsorbed molecule, far too high. Short launches in RPBE start each run, seed its spins, and print the charges of r²SCAN+rVV10's orbitals, which they then hold still. Their energies and forces, of which VASP can warn, aren't used. HSE06's exact exchange is on VASP's coarser grid (PRECFOCK = Fast), which by an estimate puts about 1% of such cases off by 0.02 to 0.05 eV, or over 10% of a small value.", "search": "Paths were searched with the potential PET-MAD (PET-MAD-S 1.6, learned from r²SCAN without spin), with D3(BJ) added. From 1 choice of reacting atoms it relaxed 132 poses with the bonds half made, tried to climb from 12 of them to saddles, and drove the bonds from 10 other starts, and found 11 paths, repeats included. 5 of the lowest paths were then tried in DFT. The record gives one that runs downhill from the gas if there is one, and otherwise the lowest, preferring those without side reactions. Each saddle has a negative curvature in DFT, and was followed down on both sides. A lower path, or another reaction altogether, may exist. Any barrier between the gas and the path's start wasn't searched for in DFT. Beside those counts, a second search from 25 new starts, with another learned potential, offered DFT no further path. The lowest product was also sought by a second search, from new starts.", "clusters": "A value “on a cluster” is the slab's in HSE06-D3(BJ), plus the named method's less HSE06-D3(BJ)'s on H16O3Si6, which is cut from each structure around the reacting atoms, with H on its 11 cut bonds. A gas is its own cluster. Those runs are PySCF's, all-electron and scalar-relativistic (X2C), with density fitting and no counterpoise correction. The functionals are in x2c-TZVPPall with added diffuse functions, and the VV10 and rVV10 terms are evaluated on densities that were converged without them. CCSD(T) is on restricted Hartree–Fock orbitals in x2c-TZVPPall, with a frozen core, and without the empty natural orbitals that MP2 and HSE06 hardly fill. MP2 adds those orbitals and the step to x2c-QZVPPall with diffuse functions, without extrapolating. Whatever the cluster leaves out, such as most of a molecule's binding by dispersion, stays the hybrid's. As a test of the cut, the change from r²SCAN+rVV10 to HSE06-D3(BJ) in the barrier differs by 0.04 eV between cluster and slab, or 3% of that value. In six steps of deposition, ωB97M-V's values on a cluster lay a mean 0.07 eV (6%) from its values on the whole slab in our DFT code, mostly binding more, and 0.19 eV (25%) for one adsorption.", "zero_point_terms": "They are harmonic, from the vibrations of 14 atoms at and around the reacting bonds, with all the others held. DFT's are from central differences of 0.03 Å, which soften the turning of an X–H, so that a free H₂'s or HF's reads up to about 200i cm⁻¹. "}, "known_errors": ["Where 17 saddles from the same search were set against experiments, mostly for small molecules on silicon and metals, r²SCAN+rVV10's energy from the gas was off by 0.38 eV on average (70% of their mean size), and too low in 16. Against seven measured activation energies of eliminations from silanes, halodisilanes and germanes in the gas, r²SCAN+rVV10 with zero-point terms was off by 0.18 eV on average (8%), and missed our mark on the changes between like reactions (0.28 eV off, or about 100% of their mean size). On those molecules ωB97M-V (7%) and CCSD(T) (5%) met our marks. The highest step of one atom's removal didn't predict the measured activation energies of eight whole etches of Si and SiO₂, and missed our mark. Three of those, all by halogens or their atoms, had a stage for which no path to a stable product was found, and the other five were off by 0.8 eV on average (about 80%). These checks, and any counts of repeated searches, are from calculations in our DFT code, another code. The quickest 26 of 28 steps that were searched afresh in both codes had the same sort of outcome, though in one a search found only a part of the path. Their r²SCAN+rVV10 barriers and other energies differed by a mean 0.018 eV (under 2%), and by at most 0.05 eV but for two reaction energies (0.13 and 0.28 eV), whose searches probably found different products. The other 2 weren't compared.", "In a random 44 steps with a whole barrier, a harder search from another seed moved that by a mean 0.04 eV (3%), and lowered no highest saddle by over 0.05 eV, but in two it found only a barrier 0.3 or 0.5 eV (5 or 48%) higher. Of eight with a partial or stray path, it lowered one by 1.05 eV (75% of those barriers' mean). Of 11 with no barrier, it gave a saddle in one. ", "Energies are electronic ones, extrapolated to no smearing, with no zero-point, thermal or entropy terms and no spin–orbit coupling. They hold for this slab and coverage, and the slab's size wasn't varied for this case.", "A surface that earlier steps prepared may not be in its lowest form. ", "An earlier step can leave the site far uphill, by up to 4 eV on diamond and SiC and about 1 eV on H-ended (110) faces of Si and Ge. The next step can relieve that strain, which may then be half or more of its reaction energy."], "reacting_bonds": {"mechanism_searched": "The reacting Si atom gains OH, and the Si atom from which it parts gains H.", "site_and_mechanism": "directly", "bonds_to_form": ["Si49–O89", "Si46–H90"], "bonds_to_break": ["O89–H90", "Si49–Si46"]}, "outcome": "Two saddles were found on the path.", "values": [{"quantity": "barrier", "definition": "The energy of saddle 2 less that of the adsorbed complex. It's the path's largest rise from a minimum to a later saddle. The path itself starts 0.14 eV above the latter, and no barrier between those two was calculated. Each method takes its own largest such value, among the sound states that it calculated, so in RPBE it's from the adsorbed complex to saddle 1.", "eV": {"r²SCAN+rVV10": 1.09, "CCSD(T) on a cluster": 1.23, "HSE06-D3(BJ)": 1.12, "rev-vdW-DF2": 1.1, "RPBE": 1.23, "ωB97M-V on a cluster": 1.13}, "agreement": "The slab's 3 methods with dispersion span 0.03 eV, or 3% of r²SCAN+rVV10's value.", "zero_point_term_to_add_eV": {"r²SCAN+rVV10": -0.03}}, {"quantity": "saddle's energy from the gas", "definition": "The energy of saddle 2 less that of the reactants apart. It's negative where the saddle lies below the gas's level. Each method takes its own largest such value, among the sound states that it calculated, so in RPBE it's from the reactants apart to saddle 1.", "eV": {"r²SCAN+rVV10": 0.58, "CCSD(T) on a cluster": 0.79, "HSE06-D3(BJ)": 0.64, "rev-vdW-DF2": 0.62, "RPBE": 1.03, "ωB97M-V on a cluster": 0.67}, "agreement": "The slab's 3 methods with dispersion agree on the sign, and span 0.06 eV, or 10% of r²SCAN+rVV10's value. RPBE, without dispersion, has the same sign as r²SCAN+rVV10.", "zero_point_term_to_add_eV": {"r²SCAN+rVV10": 0.07}}, {"quantity": "reverse barrier", "definition": "The energy of saddle 2 less that of the path's end. It's the largest such rise on the way back from the path's end. Each method takes its own largest such value, among the sound states that it calculated, so in RPBE it's from the path's end to saddle 1.", "eV": {"r²SCAN+rVV10": 2.2, "CCSD(T) on a cluster": 2.32, "HSE06-D3(BJ)": 2.02, "rev-vdW-DF2": 2.06, "RPBE": 2.49, "ωB97M-V on a cluster": 2.25}, "agreement": "The slab's 3 methods with dispersion span 0.18 eV, or 8% of r²SCAN+rVV10's value.", "zero_point_term_to_add_eV": {"r²SCAN+rVV10": 0.09}}, {"quantity": "largest rise", "definition": "Each method's own largest rise from one state to a later one, between the reactants and the products, among the states that it calculated. In r²SCAN+rVV10 it's from the adsorbed complex to saddle 2.", "eV": {"r²SCAN+rVV10": 1.09, "CCSD(T) on a cluster": 1.23, "HSE06-D3(BJ)": 1.12, "rev-vdW-DF2": 1.1, "RPBE": 1.23, "ωB97M-V on a cluster": 1.13}, "agreement": "The slab's 3 methods with dispersion span 0.03 eV, or 3% of r²SCAN+rVV10's value.", "zero_point_term_to_add_eV": {"r²SCAN+rVV10": -0.03}}, {"quantity": "adsorption energy", "definition": "The energy of the adsorbed complex less that of the reactants apart. It's negative where the gas binds, before it reacts. Only places near the reacting sites were searched.", "eV": {"r²SCAN+rVV10": -0.51, "CCSD(T) on a cluster": -0.45, "HSE06-D3(BJ)": -0.47, "rev-vdW-DF2": -0.48, "RPBE": -0.2, "ωB97M-V on a cluster": -0.45}, "agreement": "The slab's 3 methods with dispersion agree on the sign, and span 0.04 eV, or 8% of r²SCAN+rVV10's value. RPBE, without dispersion, has the same sign as r²SCAN+rVV10.", "zero_point_term_to_add_eV": {"r²SCAN+rVV10": 0.1}}, {"quantity": "reaction energy", "definition": "The energy of the path's end less that of the reactants apart. It's negative where the step releases energy. The product is the minimum in which this path ends, and may not be the lowest.", "eV": {"r²SCAN+rVV10": -1.62, "CCSD(T) on a cluster": -1.53, "HSE06-D3(BJ)": -1.37, "rev-vdW-DF2": -1.44, "RPBE": -1.45, "ωB97M-V on a cluster": -1.58}, "agreement": "The slab's 3 methods with dispersion agree on the sign, and span 0.25 eV, or 15% of r²SCAN+rVV10's value. RPBE, without dispersion, has the same sign as r²SCAN+rVV10.", "zero_point_term_to_add_eV": {"r²SCAN+rVV10": -0.02}}], "rate_constants": {"about": "log₁₀ of rates in s⁻¹ over one saddle at one site, by harmonic transition-state theory. Each takes its method's energies, and r²SCAN+rVV10's quantum vibrations of the atoms that the zero-point terms cover, with those under 50 cm⁻¹ raised to that. The spread is that of the methods with dispersion. It isn't the whole error, since tunnelling, other paths, anharmonic motion and the other atoms' entropy are left out. None is given where a barrier is too low for the theory, or from a molecule that the method binds by under 3kT. They haven't been checked against measurements, and aren't rates of growth or etching.", "tables": [{"of": "From the gas over saddle 2. It's for a free site and an ideal gas at 1 Torr, and holds while adsorbed molecules mostly desorb again. None is given where they would mostly fill the site. In RPBE another of the path's rises is larger, so there the step can be slower than this.", "rates": [{"celsius": 25, "log10_per_second": {"r²SCAN+rVV10": -8.1, "CCSD(T) on a cluster": -11.6, "HSE06-D3(BJ)": -9.2, "rev-vdW-DF2": -8.8, "RPBE": -15.0, "ωB97M-V on a cluster": -9.7}, "spread_in_decades": 3.5}, {"celsius": 250, "log10_per_second": {"r²SCAN+rVV10": -3.4, "CCSD(T) on a cluster": -5.4, "HSE06-D3(BJ)": -4.0, "rev-vdW-DF2": -3.8, "RPBE": -7.3, "ωB97M-V on a cluster": -4.3}, "spread_in_decades": 2.0}, {"celsius": 600, "log10_per_second": {"r²SCAN+rVV10": -0.8, "CCSD(T) on a cluster": -2.0, "HSE06-D3(BJ)": -1.1, "rev-vdW-DF2": -1.0, "RPBE": -3.1, "ωB97M-V on a cluster": -1.3}, "spread_in_decades": 1.2}]}, {"of": "From the adsorbed complex over saddle 2. The molecule can desorb instead, so this doesn't rank gases by how readily they react. In RPBE another of the path's rises is larger, so there the step can be slower than this.", "rates": [{"celsius": 25, "log10_per_second": {"r²SCAN+rVV10": -5.5, "CCSD(T) on a cluster": -7.9, "HSE06-D3(BJ)": -5.9, "rev-vdW-DF2": -5.6, "RPBE": -7.0, "ωB97M-V on a cluster": -6.1}, "spread_in_decades": 2.4}, {"celsius": 250, "log10_per_second": {"r²SCAN+rVV10": 2.4, "CCSD(T) on a cluster": 1.0, "HSE06-D3(BJ)": 2.2, "rev-vdW-DF2": 2.4, "RPBE": null, "ωB97M-V on a cluster": 2.0}, "spread_in_decades": 1.4}, {"celsius": 600, "log10_per_second": {"r²SCAN+rVV10": 6.6, "CCSD(T) on a cluster": 5.8, "HSE06-D3(BJ)": 6.5, "rev-vdW-DF2": 6.6, "RPBE": null, "ωB97M-V on a cluster": 6.4}, "spread_in_decades": 0.8}]}, {"of": "Backwards from the path's end over saddle 2. In RPBE another of the path's rises is larger, so there the step can be slower than this.", "rates": [{"celsius": 25, "log10_per_second": {"r²SCAN+rVV10": -26.9, "CCSD(T) on a cluster": -28.9, "HSE06-D3(BJ)": -23.8, "rev-vdW-DF2": -24.5, "RPBE": -30.9, "ωB97M-V on a cluster": -27.7}, "spread_in_decades": 5.1}, {"celsius": 250, "log10_per_second": {"r²SCAN+rVV10": -10.2, "CCSD(T) on a cluster": -11.4, "HSE06-D3(BJ)": -8.4, "rev-vdW-DF2": -8.9, "RPBE": -12.5, "ωB97M-V on a cluster": -10.7}, "spread_in_decades": 3.0}, {"celsius": 600, "log10_per_second": {"r²SCAN+rVV10": -1.4, "CCSD(T) on a cluster": -2.1, "HSE06-D3(BJ)": -0.3, "rev-vdW-DF2": -0.6, "RPBE": -2.8, "ωB97M-V on a cluster": -1.7}, "spread_in_decades": 1.8}]}]}, "notes": ["A separate search over sites and conformers found no product of this equation alone that lies more than 0.05 eV below this path's."], "states": {"about": "All of these are r²SCAN+rVV10's, unless a key names another method. An atom's number is its place in the cell, and a bonded neighbour is any atom within about 1.3 times the sum of the covalent radii, which at a saddle can be a mere contact. Energies count from the surface before the step, with any arriving gas far away. An imaginary wavenumber is from DFT's curvature along a direction that the optimiser's model gave, so its size is roughly a lower limit. Stiff vibrations are the harmonic ones above 1300 cm⁻¹, of the atoms around the reacting bonds alone. A slab's gap and edges are those of the whole thin slab at its k-points, surface states and underside included, so they aren't the material's own. Those points omit Γ, so they can overstate even the slab's gap, and serve only to compare states. Where a molecule has no bound empty level, its LUMO is a state of its box. The dipole is the whole cell's, and is positive where its positive end is on top. Bader's charges are left out where their basins were doubtful, and on a slab with covalent bonds between like atoms, where their signs can mislead. Hirshfeld's are on another scale, and are usually several times smaller. ", "in_order": [{"state": "the surface before the step", "is": "a minimum", "lengths_Å": {"Si49–Si46": 2.41}, "stiff_vibrations_per_cm": [2143, 3754, 3783], "bonded_neighbours_Å": {"Si46": "Si39 2.35, Si37 2.36, Si28 2.39, Si49 2.41", "Si49": "O84 1.66, O86 1.67, Si58 2.37, Si46 2.41"}, "hirshfeld_charges_e": {"Si46": 0.0, "Si49": 0.29}, "gap_eV": {"r²SCAN+rVV10": 2.04, "HSE06-D3(BJ)": 2.48}, "band_edges_from_the_vacuum_eV": {"r²SCAN+rVV10": {"highest_filled": -5.18, "lowest_empty": -3.14}, "HSE06-D3(BJ)": {"highest_filled": -5.43, "lowest_empty": -2.95}}, "dipole_e_Å": 0.07}, {"state": "the arriving gas", "is": "a molecule of H₂O", "lengths_Å": {"O89–H90": 0.96}, "stiff_vibrations_per_cm": [1629, 3778, 3882], "bonded_neighbours_Å": {"O89": "H90 0.96, H91 0.96", "H90": "O89 0.96"}, "hirshfeld_charges_e": {"O89": -0.31, "H90": 0.15}, "homo_lumo_gap_eV": {"r²SCAN+rVV10": 7.19, "HSE06-D3(BJ)": 7.95}}, {"state": "the adsorbed complex", "is": "a minimum off the path, the lowest that was found with the gas whole, which may lie at another site", "energy_eV": -0.51, "lengths_Å": {"O89–H90": 0.96, "O89–H88": 1.74, "H91–O84": 1.91}, "stiff_vibrations_per_cm": [1625, 2142, 3283, 3602, 3725, 3821], "bonded_neighbours_Å": {"O84": "H85 0.96, Si49 1.68", "H88": "O86 0.99", "O89": "H90 0.96, H91 0.97", "H90": "O89 0.96", "H91": "O89 0.97"}, "hirshfeld_charges_e": {"O84": -0.26, "H88": 0.12, "O89": -0.25, "H90": 0.16, "H91": 0.13}, "gap_eV": {"r²SCAN+rVV10": 2.04, "HSE06-D3(BJ)": 2.48}, "dipole_e_Å": -0.06}, {"state": "the path's start", "is": "a minimum", "energy_eV": -0.37, "lengths_Å": {"Si49–O89": 3.53, "Si46–H90": 5.25, "O89–H90": 0.96, "Si49–Si46": 2.41}}, {"state": "saddle 1", "is": "a saddle", "energy_eV": 0.52, "lengths_Å": {"Si49–O89": 2.21, "Si46–H90": 3.36, "O89–H90": 0.98, "Si49–Si46": 2.54}, "angles_deg": {"H90–O89–Si49": 133, "Si46–Si49–O89": 89, "O89–H90–Si46": 80, "Si49–Si46–H90": 58}, "stiff_vibrations_per_cm": [1542, 2103, 3475, 3752, 3804, 3820], "bonded_neighbours_Å": {"Si46": "Si39 2.37, Si37 2.38, Si28 2.43, Si49 2.54", "Si49": "O84 1.65, O86 1.70, O89 2.21, Si58 2.36, Si46 2.54", "O89": "H91 0.97, H90 0.98, Si49 2.21", "H90": "O89 0.98"}, "hirshfeld_charges_e": {"Si46": 0.01, "Si49": 0.3, "O89": -0.19, "H90": 0.11}, "gap_eV": {"r²SCAN+rVV10": 2.02, "HSE06-D3(BJ)": 2.46}, "dipole_e_Å": 0.13}, {"state": "intermediate 1", "is": "a minimum", "energy_eV": 0.39, "lengths_Å": {"Si49–O89": 2.02, "Si46–H90": 3.23, "O89–H90": 0.98, "Si49–Si46": 2.55}}, {"state": "saddle 2", "is": "a saddle", "energy_eV": 0.58, "lengths_Å": {"Si49–O89": 1.9, "Si46–H90": 2.59, "O89–H90": 0.98, "Si49–Si46": 3.12}, "angles_deg": {"H90–O89–Si49": 109, "Si46–Si49–O89": 76, "O89–H90–Si46": 124, "Si49–Si46–H90": 49}, "stiff_vibrations_per_cm": [1540, 2087, 3433, 3667, 3726, 3850], "bonded_neighbours_Å": {"Si46": "Si39 2.36, Si37 2.39, Si28 2.39", "Si49": "O84 1.65, O86 1.66, O89 1.90, Si58 2.36", "O89": "H91 0.97, H90 0.98, Si49 1.90", "H90": "O89 0.98"}, "hirshfeld_charges_e": {"Si46": -0.07, "Si49": 0.35, "O89": -0.12, "H90": 0.14}, "gap_eV": {"r²SCAN+rVV10": 1.88, "HSE06-D3(BJ)": 2.31}, "dipole_e_Å": 0.18}, {"state": "the path's end", "is": "a minimum", "energy_eV": -1.62, "lengths_Å": {"Si49–O89": 1.64, "Si46–H90": 1.49, "O89–H90": 2.74, "Si49–Si46": 4.8}, "stiff_vibrations_per_cm": [2143, 2173, 3807, 3812, 3849], "bonded_neighbours_Å": {"Si46": "H90 1.49, Si39 2.34, Si28 2.34, Si37 2.35", "Si49": "O86 1.63, O84 1.63, O89 1.64, Si58 2.36", "O89": "H91 0.96, Si49 1.64", "H90": "Si46 1.49"}, "hirshfeld_charges_e": {"Si46": 0.05, "Si49": 0.43, "O89": -0.29, "H90": -0.07}, "gap_eV": {"r²SCAN+rVV10": 2.11, "HSE06-D3(BJ)": 2.54}, "dipole_e_Å": -0.39}]}, "structures": {"about": "Positions in Å of the reacting groups and the atoms that hold them, with the vacuum along +z. The minima and saddles are r²SCAN+rVV10's. The slab is periodic in its plane, so two bonded atoms may be printed a cell apart.", "the path's start": "Si28 5.77 4.05 11.13; Si37 3.87 1.35 12.98; Si39 7.72 1.32 13.04; Si46 5.79 2.70 13.09; Si49 6.26 3.60 15.27; Si58 7.72 5.44 14.95; O84 7.37 2.64 15.99; O86 5.04 3.43 16.40; O89 6.05 1.45 18.06; H90 5.68 0.57 17.89; H91 5.37 2.07 17.74", "saddle 1": "Si28 5.77 4.04 11.19; Si37 3.90 1.37 13.03; Si39 7.69 1.36 13.07; Si46 5.80 2.78 13.27; Si49 6.30 3.86 15.52; Si58 7.87 5.50 14.87; O84 7.39 2.80 16.15; O86 5.60 4.67 16.83; O89 4.80 2.52 16.44; H90 4.20 1.84 16.07; H91 4.29 3.14 16.97", "saddle 2": "Si28 5.76 4.03 11.16; Si37 3.95 1.41 12.98; Si39 7.65 1.37 12.99; Si46 5.83 2.85 13.24; Si49 6.27 4.18 16.02; Si58 7.86 5.54 14.94; O84 7.13 2.92 16.68; O86 5.76 5.08 17.32; O89 4.73 3.10 16.28; H90 4.63 2.51 15.51; H91 4.90 2.53 17.05", "the path's end": "Si28 5.77 4.08 11.03; Si37 3.85 1.34 12.95; Si39 7.71 1.33 12.94; Si46 5.79 2.66 12.89; Si49 6.80 4.87 17.02; Si58 7.98 5.67 15.14; O84 7.99 4.71 18.12; O86 5.81 5.98 17.71; O89 6.17 3.37 16.83; H90 5.83 3.51 14.11; H91 5.60 3.20 16.07"}, "run_times": ["relaxations with the learned potential PET-MAD and D3(BJ), 2 runs (85 to 88 atoms): 46 to 377 s each on 8 vCPUs (AMD EPYC).", "search for the lowest product with the learned potential PET-MAD and D3(BJ), 2 runs (88 to 91 atoms): 511 to 696 s each on 16 vCPUs (AMD EPYC).", "search for the step's paths with the learned potential PET-MAD and D3(BJ) (91 atoms): 4,234 s on 16 vCPUs (AMD EPYC).", "starts for a second search with the learned potential PET-MAD and D3(BJ) (91 atoms): 351 s on 8 vCPUs (AMD EPYC).", "searches for saddles and their ends with a learned potential, and not DFT (91 atoms): 242 s on one shared H100.", "first guesses at the step's saddles with the learned potential PET-MAD and D3(BJ) (91 atoms): 220 s on 16 vCPUs (Intel Xeon).", "relaxations with a learned potential, and not DFT (91 atoms): 74 s on one shared H100.", "checks of the proposed structures with the learned potential PET-MAD and D3(BJ) (91 atoms): 25 s on 8 vCPUs (AMD EPYC).", "single points of a molecule or a capped cluster in HSE06-D3(BJ), ωB97M-V, r²SCAN+rVV10, in a triple-zeta basis, in PySCF, 6 runs (3 to 25 atoms): 12 to 341 s each on 8 vCPUs (AMD EPYC, Intel Xeon).", "CCSD(T) of a molecule or a capped cluster in a triple-zeta basis, with MP2 in a quadruple-zeta one, in PySCF, 5 runs (22 to 25 atoms): 398 to 1,820 s each on 16 vCPUs (AMD EPYC, Intel Xeon).", "CCSD(T) of a molecule or a capped cluster in a triple-zeta basis, with MP2 in a quadruple-zeta one, in PySCF (3 atoms): 6 s on 8 vCPUs (AMD EPYC)."]}